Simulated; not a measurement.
{"formula": "Cs2MnSiSe4", "space_group": "Fddd", "property": "electric field gradients and quadrupole couplings", "method": {"name": "r²SCAN+rVV10", "program": "dft", "known_error": "In our tests on 74 crystals, none a known magnet or with a U, 83 quadrupole couplings lay typically 10% from the measured ones, but small ones can be far off, and in four salts with nearly degenerate d orbitals Fe's Mössbauer splittings were mostly 1.6 to 3 times too large."}, "notes": ["The gradients are for atoms at rest. Vzz is the tensor's principal value of largest size. A coupling is the size of eQVzz/h, for the isotope's tabulated quadrupole moment Q (Stone, IAEA, INDC(NDS)-0833, 2021).", "The gradients are those of the magnetic state, whose order, uneven filling of the orbitals or slight distortion can give a site a gradient or an asymmetry that the structure's symmetry forbids. Where it makes a site's atoms differ, the largest is given. An NQR line leaves out the hyperfine field of that order, which would split it.", "The remaining notes are on the crystal's structure and ground state.", "Without a U, the gap in r²SCAN+rVV10 of a compound with moments on an open d shell can be several times too narrow.", "r²SCAN+rVV10 can choose the wrong magnetic order, or give one to a crystal that really has none."], "values": {"sites": {"Cs": {"Vzz_1e21_V_per_m2": 8.24, "asymmetry": 0.49, "isotope": "133Cs", "quadrupole_coupling_size_MHz": 0.683, "highest_NQR_line_MHz": 0.143}, "Mn": {"Vzz_1e21_V_per_m2": -1.92, "asymmetry": 0.21, "Vzz_axis": "along a", "isotope": "55Mn", "quadrupole_coupling_size_MHz": 15.3, "highest_NQR_line_MHz": 4.56}, "Si": {"Vzz_1e21_V_per_m2": 0.188, "asymmetry": 0.35}, "Se": {"Vzz_1e21_V_per_m2": 25.4, "asymmetry": 0.36}}}, "structure": {"origin_choice": 2, "cell": {"a": 6.105, "b": 13.837, "c": 25.278}, "sites": [["Cs", "16g", 0.125, 0.125, 0.3025], ["Mn", "8a", 0.125, 0.125, 0.125], ["Si", "8b", 0.125, 0.125, 0.625], ["Se", "32h", 0.0957, 0.2808, 0.8232]], "relaxed_in": "r²SCAN+rVV10", "starting_structure": "a calculated one from the Alexandria database"}, "ground_state": {"method": "r²SCAN+rVV10", "program": "dft", "energy_above_hull_meV_per_atom": 14, "magnetic_order": "antiferromagnetic"}, "notes_on_the_results": {"notes": ["By Löwdin's projections, Mn's d orbitals hold 5.40 electrons, and dxy + dx²−y² − (dxz + dyz)/2 − dz² is −0.04, with z along the axis of Vzz. These counts move charge from anions to cations, so they compare only between sites with like neighbours, and to about 0.03 electron. A positive imbalance makes Vzz more positive, but uneven p orbitals, which aren't counted, often outweigh it."]}, "run_times": {"this_property": ["r²SCAN+rVV10 single point with electric field gradients (32 atoms, 48 k-points, spin-polarised): 2.1 min on 16 vCPUs (Intel Xeon).", "r²SCAN+rVV10 single point (32 atoms, 48 k-points, spin-polarised): 3.9 min on 16 vCPUs (Intel Xeon).", "Together these used 97 vCPU-minutes."]}}